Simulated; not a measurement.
{"formula": "MnNi4Al", "space_group": "C2/m", "property": "orbital make-up of the electronic states", "method": {"name": "r²SCAN, with Löwdin's projections of the states", "program": "our DFT code", "known_error": "In our tests on 61 crystals, our DFT code and VASP agreed within 0.05 eV on a centre and 1 point on a share nine times in ten, but another choice of orbitals often changes a share by 10 to 60% of itself, and typically moves a centre by 0.1 eV, or by 0.3 for an early metal's d and 0.7 for a metal's p."}, "notes": ["Our DFT code projects the states on free atoms' orbitals, made orthogonal by Löwdin's method, and our own script averages over energy, so counts and shares are approximate.", "A shell's centre is the mean energy of the middle 80% of its filled states, over all its element's atoms, and its marks are the means around their 10% and 90% points. Its count includes its share of the bonds, so a formally empty shell has one too.", "Energies are from the Fermi level, and states are counted down to −12 eV, or −17 for Al 3p. A shell may have gaps between its marks, so its centre is a mean and needn't be a level. Weight in a distant band can pull a mark far out, and the centre too.", "Densities of states are of both spins, and are converged to about 5%, except beside narrow peaks and in dips. Those at the Fermi level are averaged over about 0.1 eV, so beside a steep edge they take in its tail.", "The rest of the states lies in shells that aren't named, such as most elements' outer s, or in no orbital, as between the atoms. Most metals' empty p shells aren't projected on, so their neighbours' counts and shares take in part of that weight.", "The remaining notes are on the crystal's structure and ground state.", "r²SCAN can give a metal moments that are too large, or that the real one lacks, and can choose the wrong order."], "values": {"filled_shells": {"Mn 3d": {"electrons_per_atom": 5.7, "centre_eV": -2.82, "lower_mark_eV": -4.6, "upper_mark_eV": -0.9}, "Ni 3d": {"electrons_per_atom": 8.9, "centre_eV": -1.84, "lower_mark_eV": -3.7, "upper_mark_eV": -0.5}, "Al 3p": {"electrons_per_atom": 2.6, "centre_eV": -4.03, "lower_mark_eV": -6.8, "upper_mark_eV": -1.3}}, "states_at_the_fermi_level_per_eV_per_atom": 0.58, "mean_states_per_eV_per_atom_in_ranges_from_the_fermi_level": {"−1.5 to 0 eV": 1.86, "−0.3 to 0 eV": 1.11, "0 to 0.3 eV": 0.48, "0 to 1.5 eV": 0.49}, "shares_at_the_fermi_level_percent": {"Ni 3d": 73, "Mn 3d": 8, "Al 3p": 5, "the rest": 14}, "states_at_the_fermi_level_per_eV_per_atom_of_its_element": {"Mn 3d": 0.29, "Ni 3d": 0.63, "Al 3p": 0.17}}, "structure": {"cell": {"a": 8.085, "b": 3.413, "c": 5.189, "beta": 108.38}, "sites": [["Mn", "2a", 0, 0, 0], ["Ni", "4i", 0.3321, 0, 0.1661], ["Ni", "4i", 0.3345, 0, 0.6648], ["Al", "2c", 0, 0, 0.5]], "relaxed_in": "r²SCAN", "starting_structure": "a calculated one from the Alexandria database"}, "ground_state": {"method": "r²SCAN", "program": "our DFT code", "energy_above_hull_meV_per_atom": 88, "magnetic_order": "antiferromagnetic"}, "notes_on_the_results": {"notes": ["Within 1.5 eV of the Fermi level the density of states, per eV and atom and averaged over about 0.1 eV, is highest (2.41) at −0.65 eV. Within 1.5 eV of the Fermi level it is lowest (0.33) at +0.55 eV."]}, "run_times": {"this_property": ["Our DFT code, r²SCAN single point with density of states (12 atoms, 350 k-points, 2,223-point k-mesh for the density of states, spin-polarised): 2.3 min on 16 vCPUs (Intel Xeon)."]}}